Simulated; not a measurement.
{"formula": "Ge4SeS3", "space_group": "Pm", "property": "spin–orbit splittings at the band edges", "method": {"name": "r²SCAN with spin–orbit coupling", "program": "dft", "known_error": "In our tests on 11 semiconductors with no atom heavier than tellurium, r²SCAN's split-off energies were typically 5% under the measured ones (in Carrier and Wei, arXiv:cond-mat/0403409), while its gaps are usually too narrow, and its spin splittings have had only one test against measurement (Sakano et al., arXiv:1205.3005)."}, "notes": ["The bands, and so the gap, were made self-consistent with spin–orbit coupling, with no atom moved.", "Coordinates of k are in the reciprocal axes of the conventional cell."], "caution": "The crystal's structure or ground state is in some doubt; see the notes after the results.", "values": {"r²SCAN_gap_without_the_coupling_eV": 0.82, "r²SCAN_gap_with_the_coupling_eV": 0.8, "valence_top_at": "near k = (0.41, 0, 0.1)", "conduction_bottom_at": "near k = (0.46, 0, 0.07)", "valence_spin_splitting_meV": 32, "conduction_spin_splitting_meV": 1}, "structure": {"cell": {"a": 4.626, "b": 3.655, "c": 10.96, "beta": 90.07}, "sites": [["Ge", "1a", 0, 0, 0], ["Ge", "1a", 0.4955, 0, 0.3824], ["Ge", "1b", -0.0785, 0.5, 0.4843], ["Ge", "1b", 0.4126, 0.5, 0.8984], ["Se", "1a", 0.7201, 0, 0.8028], ["S", "1a", 0.2169, 0, 0.5641], ["S", "1b", 0.1998, 0.5, 0.3031], ["S", "1b", 0.6994, 0.5, 0.0768]], "relaxed_in": "r²SCAN+rVV10", "starting_structure": "a calculated one from the Open Quantum Materials Database"}, "ground_state": {"method": "r²SCAN+rVV10", "program": "dft", "energy_above_hull_meV_per_atom": 74, "magnetic_order": "none"}, "notes_on_the_results": {"notes": ["Without the coupling, neither edge is a threefold level that lies clear of the other bands, so no split-off energy is given.", "Spins at the valence edge: the band's two branches lie 32 meV apart. The edge lies 0.141 Å⁻¹ from the zone-boundary point k = (0.5, 0, 0), where time reversal makes them meet, and 305 meV higher than the band there. That is more than the splitting, so the edge has been moved by something else, and no linear coefficient describes it. Close to that point the band's branches part by 2αk, with α of 0.47 eV Å along [1 0 0], 0.29 along [0 1 0], and next to nothing at right angles to both, which doesn't count as the edge's.", "Spins at the conduction edge: the band's two branches lie 1.1 meV apart. The edge lies 0.070 Å⁻¹ from the zone-boundary point k = (0.5, 0, 0), where time reversal makes them meet, and 22 meV lower than the band there. That is more than the splitting, so the edge has been moved by something else, and no linear coefficient describes it.", "The remaining notes are on the crystal's structure and ground state.", "The crystal's relaxation moved far from the starting structure.", "At its size, the gap in r²SCAN+rVV10 is typically 20 to 40% too narrow, by our tests, and can be under half the real one."]}, "run_times": {"this_property": ["r²SCAN single point, 2 runs (8 atoms): 6 s (60 k-points) and 19 s (192 k-points) on 4 vCPUs.", "r²SCAN single point with band energies (8 atoms, 120 k-points, bands at 219 k-points): 14 s on 16 vCPUs (AMD EPYC).", "r²SCAN single point with band energies, 3 runs (8 atoms, 120 k-points): from 9 s (bands at 10 k-points) to 14 s (bands at 49 k-points) on 4 vCPUs (AMD EPYC), summing to 34 s.", "r²SCAN+SOC single point with band energies (8 atoms, 80 k-points, with a search for the band edges over many further k-points): 27 s on 16 vCPUs (AMD EPYC).", "Together these used 15 vCPU-minutes."]}}